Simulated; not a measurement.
{"property": "formation energy and charge levels of a defect in a 2D semiconductor or insulator", "host": "monolayer SnS₂ (1T)", "formula": "SnS2", "defect": "Ge on a site of Sn beside an adatom of H", "symbol": "Ge_Sn–H_ad", "series": ["Atoms on a site of Sn, beside an adatom of H, in monolayer SnS₂, with what is put in changing", "Monolayers with Ge on the site of a cation beside H as an adatom, with the host changing"], "method": "Plane-wave PAW DFT in our DFT code, on a free-standing monolayer that repeats only in its plane, with no symmetry and no vibrations. r²SCAN+rVV10 made 89 rough relaxations in a cell of 36 sites at one k-point, from different sites, remade bonds, random moves and net spins, and from the lowest neutral shapes among 120 relaxations in a learned potential. The search had no starts from the learned potential PET-MAD. In 3,051 other cases its starts gave a neutral form over 0.1 eV (4% of a typical gap) below the other first starts' in 1.0%, and such a form of another defect in 2.4%. That test covered only neutral states. r²SCAN+rVV10 relaxed the lowest few at each charge in the main cell of 108 sites at Γ, and HSE06, which has no dispersion here, relaxed the lowest few of those, and each charge's shape at the next. r²SCAN+rVV10 also tried HSE06's lowest. rev-vdW-DF2 relaxed only r²SCAN+rVV10's lowest, or failing that HSE06's. Each of these three functionals has its own lattice, which is held. Forces were brought under 0.025 eV/Å. The charges from −2 to +2 were tried. The screened hybrid is a single point on HSE06's structure. It is r²SCAN with a share of exact exchange that follows the sheet's calculated screening, from 13% at short range to 100% at long range. Spin–orbit coupling is only in the values that name it, which are single points with any moment along the normal. Each listed charge's lowest state in the main cell was tested by our DFT code's search for lower electronic states. A charged cell is corrected to a lone defect by our own form of the dielectric-slab correction (after Komsa and others, Phys. Rev. X 4, 031044), with r²SCAN+rVV10's static polarisabilities and the far atoms' potentials.", "lab_check_and_known_error": "This kind missed its lab check for levels, sites and ionisation energies, and passed it for the type of doping. The levels were measured by tunnelling in Mo and W dichalcogenides on substrates, while these sheets are free, and are themselves uncertain by 0.1 to 0.35 eV. With spin–orbit shifts added, HSE06's one-electron levels missed 21 measured depths by 0.30 eV on average (14% of the gap, against a mark of 10%), mostly by being shallower, and ordered 87% of clearly different pairs rightly. Its charge transition levels missed 12 by 0.29 eV (15%), the screened hybrid's by 0.27 (14%), and both ordered only 55% rightly. HSE06 had the measured type of doping in 24 of 26 cases, and the site, shape or spin in 10 of 14, some of them measured on thicker crystals, and two hosts' ionisation energies missed by 3% on average. Before doubtful measurements were set aside those were 25 of 29, 10 of 15 and, for three hosts, 6%. No formation energy was checked against a measurement. In r²SCAN+rVV10, and mostly in Mo and W dichalcogenides, a cell about twice as large moved formation energies and levels by 0.02 eV on average (under 1% of the mean energy or gap), though a shallow carrier's can move by 0.2. In that functional VASP repeated 49 formation energies to 0.02 eV on average (0.7% of their mean size), and 99 levels to under 0.01 eV (0.3% of the gap). In 59 cases from across this kind, a search with three times the starts found an HSE06 state that was over 0.1 eV lower (4% of a typical gap) at 10 of 195 charges, by up to 0.85 eV, though at none in a Mo or W dichalcogenide.", "definitions": "A defect counts as named while its guests stay near their sites and no other atom leaves its own by most of a bond. Other defects of the same atoms, such as swaps, weren't searched in full. Charge transition levels are thermodynamic, between the lowest shapes and spins found at each charge, and include the weakly screened energy of charging a sheet in vacuum. Of the band gaps, only the screened hybrid's and G₀W₀'s have that energy too, so a level just beyond another method's edge (a negative depth) can be inside a free sheet's gap. The screened hybrid's depths can be a few tenths of an eV too large, as its gap is mostly wider than G₀W₀'s and lacks spin–orbit coupling. A substrate or a dielectric would narrow the gap, and make donors and acceptors shallower. A carrier spreads over the cell if its mean weight on the outer half of the atoms is over 60% of that on all. A charge that is only such a carrier isn't counted, and a method that doesn't hold a charge has no value for its levels. A defect that is positive at mid-gap acts as a donor, and one that is negative as an acceptor, while a neutral one may still be a deep trap. There two charges are given where a level lies within 0.1 eV, and a neutral defect's spread carrier counts as given up. The screening length is 2π times the in-plane polarisability. One-electron levels are Kohn–Sham eigenvalues above that method's valence band, aligned by the far atoms with no charge correction. They're among the ten bands on either side of the last filled one, less those that spread over the cell. Without spin or spin–orbit coupling each holds two electrons. HSE06's solid reservoirs have r²SCAN+rVV10's cells, which are scaled to its own minimum unless they hold layers, chains or molecules. In a limit that is rich in one of the host's elements, the monolayer sets the other's, and no further compound is considered. A method in which the monolayer is unstable against its elements has no such limits. Heights count from the bent sheet, and nearest atoms are in Å from the defect's middle, with z along the normal. Moments are Hirshfeld's. A small v is a vacancy.", "notes": ["Ge_Sn–H_ad(+2) is counted, in r²SCAN+rVV10 and the runs that start from it, with another shape. There: One Ge lies 0.78 Å along the normal and 0.38 Å sideways from a site of Sn, with 4 S at 2.23 (×3) and 2.27 Å. From it, that site's other neighbours are 2 S at 3.53 and 3.82 Å. One H lies 1.68 Å along the normal and 1.13 Å sideways from a site of Sn, with 1 S at 1.35 Å. The sheet bends by 0.3 Å across the cell. The Ge and the H are 2.89 Å apart.", "At the charge -2, r²SCAN+rVV10 didn't hold a further electron at the defect."], "host_values": {"lattice_constants_Å": {"HSE06": [3.66], "r²SCAN+rVV10": [3.655], "rev-vdW-DF2": [3.683]}, "bonds_in_HSE06_Å": {"Sn–S": [2.56]}, "band_gap_eV": {"HSE06": 2.52, "screened hybrid": 3.58, "r²SCAN+rVV10": 1.95, "rev-vdW-DF2": 1.48, "r²SCAN+rVV10 with spin–orbit coupling": 1.96, "G₀W₀ from r²SCAN, on HSE06's structure": 3.38}, "valence_band_from_the_vacuum_eV": {"HSE06": -7.44, "screened hybrid": -8.03, "r²SCAN+rVV10": -7.11, "rev-vdW-DF2": -6.95, "r²SCAN+rVV10 with spin–orbit coupling": -7.11}, "static_screening_length_in_r²SCAN+rVV10_Å": 46.2, "carriers_trapped_by_the_perfect_sheet": {"about": "In the same cells and methods, the sheet with no defect was searched for a pair of holes or of electrons that traps itself, from joined atoms and broken bonds, and in HSE06 for a single carrier, from a few distortions. A positive depth means that they are lower trapped than in the band, and a negative one that the state is metastable. No barrier to trapping was calculated, and none of this was checked against a measurement.", "states": [{"carriers": "two holes", "structure_in_HSE06": "Of the host's atoms, these have drawn together: S–S from 3.66 to 2.11 Å. Of the host's atoms, these have drawn apart: S–Sn from 2.56 to 3.73 Å and S–Sn from 2.56 to 3.74 Å. The sheet bends by 0.2 Å across the cell.", "transition": "(+2/0)", "above_the_valence_band_eV": {"HSE06": 0.08, "screened hybrid": 0.51, "r²SCAN+rVV10": -0.37}}]}, "formation_energy_eV_per_formula_unit": {"HSE06": -1.36, "r²SCAN+rVV10": -1.38, "rev-vdW-DF2": -1.11}}, "formation_energy_when_neutral_eV": {"from diamond-structure Ge, H₂ gas and α-Sn": {"HSE06": 1.24, "r²SCAN+rVV10": 1.3, "rev-vdW-DF2": 0.98}, "on the two limits": "They are lower bounds, since a guest's own compounds with the host's elements may form first, which can raise them by several eV.", "Sn-rich, with Ge from diamond-structure Ge and H from H₂ gas": {"HSE06": 1.24, "r²SCAN+rVV10": 1.3, "rev-vdW-DF2": 0.98}, "S-rich, with Ge from diamond-structure Ge and H from H₂ gas": {"HSE06": -0.12, "r²SCAN+rVV10": -0.08, "rev-vdW-DF2": -0.13}}, "energy_to_part_it_into_its_two_neutral_defects_eV": {"HSE06": 0.49, "r²SCAN+rVV10": 0.48, "rev-vdW-DF2": 0.37}, "charge_with_the_Fermi_level_at_mid_gap": {"HSE06": "+1", "screened hybrid": "+1", "r²SCAN+rVV10": "+1", "rev-vdW-DF2": "+1"}, "charges_stable_within_the_gap": {"HSE06": [1, 0, -1], "screened hybrid": [1, 0, -1]}, "charge_transition_levels": [{"transition": "(+2/+1)", "caution": "Some of these results are doubtful; see the notes after them.", "from_the_vacuum_eV": {"HSE06": -8.07, "screened hybrid": -8.16, "r²SCAN+rVV10": -8.08, "rev-vdW-DF2": -7.95, "r²SCAN+rVV10 with spin–orbit coupling": -8.07}, "above_the_valence_band_eV": {"HSE06": -0.62, "screened hybrid": -0.13, "r²SCAN+rVV10": -0.97, "rev-vdW-DF2": -1.0, "r²SCAN+rVV10 with spin–orbit coupling": -0.96}, "below_the_conduction_band_eV": {"HSE06": 3.15, "screened hybrid": 3.72, "r²SCAN+rVV10": 2.92, "rev-vdW-DF2": 2.49, "r²SCAN+rVV10 with spin–orbit coupling": 2.92}, "notes_on_the_results": {"caution": ["In HSE06 and the screened hybrid the perfect sheet's own level for trapped holes is deeper than this one or within 0.2 eV of it, so in this step the defect holds them little better, if at all. At the charge +2, r²SCAN+rVV10 has another shape or spin than HSE06, and rev-vdW-DF2 starts from that. At the charge +2 the carrier is lower when spread over the cell in r²SCAN+rVV10, where a higher state that holds it is counted."]}}, {"transition": "(+1/0)", "from_the_vacuum_eV": {"HSE06": -5.64, "screened hybrid": -5.74, "r²SCAN+rVV10": -5.76, "rev-vdW-DF2": -5.93, "r²SCAN+rVV10 with spin–orbit coupling": -5.76}, "above_the_valence_band_eV": {"HSE06": 1.8, "screened hybrid": 2.28, "r²SCAN+rVV10": 1.35, "rev-vdW-DF2": 1.01, "r²SCAN+rVV10 with spin–orbit coupling": 1.35}, "below_the_conduction_band_eV": {"HSE06": 0.72, "screened hybrid": 1.3, "r²SCAN+rVV10": 0.6, "rev-vdW-DF2": 0.47, "r²SCAN+rVV10 with spin–orbit coupling": 0.6}}, {"transition": "(0/-1)", "from_the_vacuum_eV": {"HSE06": -5.23, "screened hybrid": -5.24, "r²SCAN+rVV10": -5.22, "rev-vdW-DF2": -5.46, "r²SCAN+rVV10 with spin–orbit coupling": -5.22}, "above_the_valence_band_eV": {"HSE06": 2.21, "screened hybrid": 2.79, "r²SCAN+rVV10": 1.89, "rev-vdW-DF2": 1.48, "r²SCAN+rVV10 with spin–orbit coupling": 1.89}, "below_the_conduction_band_eV": {"HSE06": 0.31, "screened hybrid": 0.8, "r²SCAN+rVV10": 0.06, "rev-vdW-DF2": 0.0, "r²SCAN+rVV10 with spin–orbit coupling": 0.07}}], "agreement_of_the_methods": "HSE06, r²SCAN+rVV10 and rev-vdW-DF2 agree on the sign of the formation energy from the elements, and span 0.32 eV, or 25% of the largest. HSE06, screened hybrid, r²SCAN+rVV10 and rev-vdW-DF2 agree on its charge at mid-gap. From the vacuum, the 4 functionals' (+2/+1) levels span 0.21 eV, or 8% of HSE06's gap. From the vacuum, the 4 functionals' (+1/0) levels span 0.29 eV, or 11% of HSE06's gap. From the vacuum, the 4 functionals' (0/-1) levels span 0.24 eV, or 10% of HSE06's gap.", "states": [{"charge": 2, "method": "HSE06", "net_spin_μB": 1, "structure": "One Ge lies 0.77 Å along the normal and 0.50 Å sideways from a site of Sn, with 4 S at 2.22 (×3) and 2.26 Å. From it, that site's other neighbours are 2 S at 3.23 and 3.90 Å. One H lies 1.73 Å along the normal and 1.15 Å sideways from a site of Sn, with 1 S at 1.35 Å. Around a taken site of Sn, S–S has closed from 3.59 to 2.96 Å. The sheet bends by 0.3 Å across the cell. The Ge and the H are 2.99 Å apart.", "largest_moments_μB": ["S 0.60", "S 0.33"], "Bader_charges_e": ["Ge +1.48", "H +0.03"], "one_electron_levels_in_the_gap_eV": {"HSE06": ["2.35: up, empty, 64% on S, 34% on Sn", "1.44: down, empty, 94% on S"], "r²SCAN+rVV10 with spin–orbit coupling": ["0.35: empty"]}, "charge_correction_eV": 2.42, "nearest_atoms": ["Ge 0.21 -0.70 -0.77", "H -0.21 0.70 1.84", "S -0.09 2.03 2.01", "S -1.73 0.40 -0.83", "S 1.36 -1.36 1.06", "S 1.69 0.70 -1.65", "S -0.20 -2.63 -1.78", "S -2.03 -1.51 1.41", "Sn -2.02 2.78 0.47", "Sn 1.67 2.80 0.14", "Sn 3.52 -0.44 -0.17", "Sn 1.64 -3.71 -0.23", "Sn -2.10 -3.64 -0.09", "S -3.88 1.59 1.69", "S 3.45 1.59 1.39", "S 3.45 -2.56 -1.59", "Sn -4.07 -0.57 0.33"], "next_states_found": [{"higher_by_eV": {"HSE06": 0.02}, "net_spin_μB": 1, "structure": "One Ge lies 0.78 Å along the normal and 0.40 Å sideways from a site of Sn, with 4 S at 2.23 (×2), 2.24 and 2.26 Å. From it, that site's other neighbours are 2 S at 3.58 and 3.85 Å. One H lies 1.69 Å along the normal and 1.15 Å sideways from a site of Sn, with 1 S at 1.35 Å. The sheet bends by 0.3 Å across the cell. The Ge and the H are 2.90 Å apart."}]}, {"charge": 1, "method": "HSE06", "net_spin_μB": 0, "structure": "One Ge lies 0.27 Å along the normal and 0.32 Å sideways from a site of Sn, with 5 S at 2.25, 2.38 (×3) and 2.40 Å. From it, that site's other neighbours are 1 S at 3.27 Å. One H lies 1.08 Å beyond the sheet's outer plane of atoms, leaning from its nearest atom, with 1 S at 1.35 Å. The Ge and the H are 4.61 Å apart.", "Bader_charges_e": ["Ge +1.47", "H +0.06"], "one_electron_levels_in_the_gap_eV": {"HSE06": [], "r²SCAN+rVV10 with spin–orbit coupling": []}, "charge_correction_eV": 0.62, "nearest_atoms": ["Ge 1.56 0.90 -0.24", "H -1.56 -0.90 2.63", "S -0.68 -0.39 1.76", "S 3.13 1.80 -1.58", "S 1.20 -1.21 -1.27", "S -0.45 1.64 -1.27", "S 1.36 2.69 1.34", "S 3.01 -0.17 1.34", "S -4.27 -0.33 1.55", "S -2.42 -3.54 1.55", "Sn -0.59 -2.47 0.15", "Sn -2.43 0.72 0.14", "Sn 3.15 3.95 -0.05", "Sn 5.00 0.75 -0.05", "Sn -0.52 3.87 0.03", "Sn 3.10 -2.39 0.04"], "next_states_found": [{"higher_by_eV": {"HSE06": 0.1}, "net_spin_μB": 0, "structure": "One Ge lies 0.33 Å along the normal and 0.31 Å sideways from a site of Sn, with 5 S at 2.25, 2.37 (×2) and 2.41 (×2) Å. From it, that site's other neighbours are 1 S at 3.63 Å. One H lies 1.83 Å along the normal and 1.19 Å sideways from a site of Sn, with 1 S at 1.35 Å. The sheet bends by 0.2 Å across the cell. The Ge and the H are 2.68 Å apart."}, {"higher_by_eV": {"HSE06": 0.17}, "net_spin_μB": 0, "structure": "One Ge lies 0.72 Å along the normal and 0.34 Å sideways from a site of Sn, with 4 S at 2.22, 2.25 (×2) and 2.29 Å. From it, that site's other neighbours are 2 S at 3.31 and 3.72 Å. One H lies 1.68 Å along the normal and 1.14 Å sideways from a site of Sn, with 1 S at 1.35 Å. The sheet bends by 0.2 Å across the cell. The Ge and the H are 2.82 Å apart."}]}, {"charge": 0, "method": "HSE06", "net_spin_μB": 1, "structure": "One Ge lies 0.12 Å along the normal and 0.22 Å sideways from a site of Sn, with 5 S at 2.32, 2.52 (×3) and 2.54 Å. From it, that site's other neighbours are 1 S at 3.04 Å. One H lies 0.96 Å beyond the sheet's outer plane of atoms, leaning from its nearest atom, with 1 S at 1.35 Å. The Ge and the H are 4.39 Å apart.", "largest_moments_μB": ["Ge 0.24", "S 0.14", "S 0.14", "S 0.13", "S 0.13"], "Bader_charges_e": ["Ge +1.18", "H +0.04"], "one_electron_levels_in_the_gap_eV": {"HSE06": ["1.50: up, filled, 68% on S, 24% on Ge, 7% on Sn", "2.34: down, empty, 66% on S, 20% on Sn, 13% on Ge"], "r²SCAN+rVV10 with spin–orbit coupling": ["1.36: filled", "1.79: empty"]}, "nearest_atoms": ["Ge 1.55 0.90 -0.07", "H -1.55 -0.90 2.46", "S -0.60 -0.35 1.68", "S 3.17 1.83 -1.44", "S 1.33 -1.29 -1.34", "S -0.45 1.79 -1.34", "S 3.21 -0.22 1.46", "S 1.41 2.89 1.46", "S -2.31 -3.47 1.46", "S -4.16 -0.27 1.47", "Sn -0.46 -2.41 0.04", "Sn -2.32 0.81 0.04", "Sn 5.04 0.78 0.04", "Sn 3.19 3.97 0.04", "Sn -0.44 3.92 0.05", "Sn 3.18 -2.34 0.05", "Sn -4.14 -2.39 0.01", "S -2.28 -1.32 -1.39"], "next_states_found": [{"higher_by_eV": {"HSE06": 0.12}, "net_spin_μB": 1, "structure": "One Ge lies 0.24 Å along the normal and 0.21 Å sideways from a site of Sn, with 5 S at 2.31, 2.48 (×2) and 2.58 (×2) Å. From it, that site's other neighbours are 1 S at 3.42 Å. One H lies 1.71 Å along the normal and 1.17 Å sideways from a site of Sn, with 1 S at 1.35 Å. The Ge and the H are 2.41 Å apart."}]}, {"charge": -1, "method": "HSE06", "net_spin_μB": 0, "structure": "One Ge lies 0.12 Å sideways from a site of Sn, with 3 S at 2.41 and 2.66 (×2) Å. From it, that site's other neighbours are 3 S at 2.71 (×2) and 2.90 Å. One H lies 0.81 Å beyond the sheet's outer plane of atoms, leaning from its nearest atom, with 1 S at 1.36 Å. The Ge and the H are 4.25 Å apart.", "Bader_charges_e": ["Ge +0.98", "H +0.02"], "one_electron_levels_in_the_gap_eV": {"HSE06": ["0.17: filled, 92% on S, 6% on Sn", "1.37: filled, 70% on S, 22% on Ge, 7% on Sn"], "r²SCAN+rVV10 with spin–orbit coupling": ["0.17 (×2): filled", "1.31 (×2): filled"]}, "charge_correction_eV": 0.58, "nearest_atoms": ["Ge 1.57 0.91 0.07", "H -1.57 -0.91 2.28", "S -0.53 -0.31 1.65", "S 3.26 1.88 -1.35", "S 1.47 -1.36 -1.42", "S -0.44 1.95 -1.42", "S 1.48 3.11 1.55", "S 3.44 -0.27 1.55", "S -4.04 -0.20 1.42", "S -2.19 -3.40 1.43", "Sn -0.32 -2.34 -0.02", "Sn -2.19 0.90 -0.02", "Sn 5.11 0.82 0.08", "Sn 3.27 4.01 0.07", "Sn -0.33 3.98 0.05", "Sn 3.29 -2.28 0.05", "Sn -4.01 -2.32 -0.02", "S -2.17 -1.26 -1.43"], "next_states_found": [{"higher_by_eV": {"HSE06": 0.15}, "net_spin_μB": 0, "structure": "One Ge lies 0.12 Å along the normal and 0.14 Å sideways from a site of Sn, with 3 S at 2.39 and 2.60 (×2) Å. From it, that site's other neighbours are 3 S at 2.78 (×2) and 3.30 Å. One H lies 1.61 Å along the normal and 1.23 Å sideways from a site of Sn, with 1 S at 1.36 Å. The Ge and the H are 2.21 Å apart."}]}], "lowest_neutral_shapes_of_the_search": [{"method": "r²SCAN+rVV10, roughly, in the small cell", "above_the_lowest_eV": 0.0, "net_spin_μB": 1, "structure": "One Ge lies 0.13 Å along the normal and 0.20 Å sideways from a site of Sn, with 5 S at 2.32 and 2.54 (×4) Å. From it, that site's other neighbours are 1 S at 3.00 Å. One H lies 0.91 Å beyond the sheet's outer plane of atoms, leaning from its nearest atom, with 1 S at 1.35 Å. The Ge and the H are 4.36 Å apart."}, {"method": "r²SCAN+rVV10, roughly, in the small cell", "above_the_lowest_eV": 0.13, "net_spin_μB": 1, "structure": "One Ge lies 0.26 Å along the normal and 0.20 Å sideways from a site of Sn, with 5 S at 2.31, 2.48 (×2) and 2.61 (×2) Å. From it, that site's other neighbours are 1 S at 3.39 Å. One H lies 1.68 Å along the normal and 1.14 Å sideways from a site of Sn, with 1 S at 1.35 Å. The Ge and the H are 2.37 Å apart."}], "run_times": ["r²SCAN+rVV10 single point in our DFT code (36 atoms): 12 s on 4 vCPUs (AMD EPYC).", "r²SCAN+rVV10 rough relaxations of the search, up to eight in turn, in our DFT code, 15 runs (37 atoms): 27 to 958 s each on 4 vCPUs (AMD EPYC 9755).", "relaxations with a learned potential, and not DFT (37 atoms): 3 s on one shared H100.", "r²SCAN+rVV10 single point in our DFT code, 6 runs (108 to 109 atoms): 35 to 163 s each on 16 vCPUs (AMD EPYC, AMD EPYC 9755, Intel Xeon Platinum 8488C).", "r²SCAN+rVV10 relaxation in our DFT code, 13 runs (109 atoms): 195 to 440 s each on 16 vCPUs (AMD EPYC 9755, Intel Xeon 6975P-C).", "HSE06 single point in our DFT code (108 atoms): 15 s on one H200.", "HSE06 relaxation in our DFT code, 14 runs (109 atoms): 15 to 42 s each on one H100.", "HSE06 search for a lower electronic state in our DFT code, 6 runs (109 atoms): 35 to 53 s each on one H100.", "r²SCAN+rVV10 search for a lower electronic state in our DFT code, 5 runs (109 atoms): 255 to 443 s each on 16 vCPUs (AMD EPYC 9755, Intel Xeon Platinum 8488C).", "screened hybrid single point in our DFT code (108 atoms): 28 s on one H200.", "screened hybrid single point with a search for a lower electronic state in our DFT code, 4 runs (109 atoms): 51 to 116 s each on one H100.", "rev-vdW-DF2 single point in our DFT code (108 atoms): 37 s on 16 vCPUs (AMD EPYC).", "rev-vdW-DF2 relaxation with a search for a lower electronic state in our DFT code, 4 runs (109 atoms): 159 to 453 s each on 16 vCPUs (AMD EPYC 9755).", "r²SCAN+rVV10 spin–orbit single point in our DFT code (108 atoms): 14 s on one H200.", "r²SCAN+rVV10 spin–orbit single point with a search for a lower electronic state in our DFT code, 4 runs (109 atoms): 13 to 36 s each on one H100."]}